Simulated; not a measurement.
{"formula": "CuNi2IrO6", "space_group": "P1", "property": "electric field gradients and quadrupole couplings", "method": {"name": "r²SCAN+U (U = 3 eV on Cu and 2.4 eV on Ni)", "program": "our DFT code", "known_error": "These runs use our DFT code's usual PAW data, as the ground state did."}, "notes": ["The gradients are for atoms at rest. Vzz is the tensor's principal value of largest size. A coupling is the size of eQVzz/h, for the isotope's tabulated quadrupole moment Q (Stone, IAEA, INDC(NDS)-0833, 2021). A site's number counts its element's sites in the structure's order.", "Spin–orbit coupling is left out, which can move the gradients at and beside Ir. In our tests it moved some heavy elements' by next to nothing, and Bi's in Bi₂Se₃ by over half.", "The gradients are those of the magnetic state, whose order, uneven filling of the orbitals or slight distortion can give a site a gradient or an asymmetry that the structure's symmetry forbids. Where it makes a site's atoms differ, the largest is given. An NQR line leaves out the hyperfine field of that order, which would split it.", "The gradient at Ir depends on how its open d shell is filled, which spin–orbit coupling, left out here, can change. In our tests on four salts of Fe with nearly degenerate d orbitals, the splittings were mostly 1.6 to 3 times too large.", "The remaining notes are on the crystal's structure and ground state.", "The magnetic orders were compared without spin–orbit coupling, which is strong on Ir, and can change which is lowest.", "r²SCAN+U can choose the wrong magnetic order, or give one to a crystal that really has none.", "Where Cu is beyond divalent, the gap and the moments can be false: r²SCAN with a U gave both to LaCuO₃, whose films are paramagnetic metals (Wang et al., arXiv:2504.07369, 2025).", "With a U, an order of the d orbitals can distort a crystal far more than it really does."], "caution": "Some of these results are doubtful; see the notes after them.", "structure": {"cell": {"a": 4.964, "b": 5.099, "c": 5.31, "alpha": 63, "beta": 89.52, "gamma": 61.62}, "sites": [["Cu", "1a", 0, 0, 0], ["Ni", "1a", 0.2064, 0.5817, 0.6106], ["Ni", "1a", 0.7201, 0.5671, 0.1282], ["Ir", "1a", 0.5143, 0.9731, 0.5291], ["O", "1a", 0.1284, 0.0863, 0.3137], ["O", "1a", 0.307, 0.0863, 0.8129], ["O", "1a", 0.4443, 0.4242, 0.3409], ["O", "1a", 0.5915, 0.512, 0.7993], ["O", "1a", 0.7977, 0.7946, 0.3153], ["O", "1a", 0.9076, 0.7863, 0.8135]], "relaxed_in": "r²SCAN+U (U = 3 eV on Cu and 2.4 eV on Ni)", "starting_structure": "a calculated one from the Alexandria database"}, "values": {"sites": {"Cu": {"Vzz_1e21_V_per_m2": -21.0, "asymmetry": 0.25, "isotope": "63Cu", "quadrupole_coupling_size_MHz": 112, "highest_NQR_line_MHz": 56.4}, "Ni1": {"Vzz_1e21_V_per_m2": 2.32, "asymmetry": 0.58, "isotope": "61Ni", "quadrupole_coupling_size_MHz": 9.08, "highest_NQR_line_MHz": 4.79}, "Ni2": {"Vzz_1e21_V_per_m2": 3.45, "asymmetry": 0.27, "isotope": "61Ni", "quadrupole_coupling_size_MHz": 13.5, "highest_NQR_line_MHz": 6.83}, "Ir": {"Vzz_1e21_V_per_m2": -13.0, "asymmetry": 0.53, "Vzz_axis": "towards a neighbouring O", "isotope": "191Ir", "quadrupole_coupling_size_MHz": 257, "highest_NQR_line_MHz": 134}, "O1": {"Vzz_1e21_V_per_m2": 6.89, "asymmetry": 0.46, "isotope": "17O", "quadrupole_coupling_size_MHz": 4.26, "highest_NQR_line_MHz": 1.23}, "O2": {"Vzz_1e21_V_per_m2": 7.89, "asymmetry": 0.32, "isotope": "17O", "quadrupole_coupling_size_MHz": 4.89, "highest_NQR_line_MHz": 1.44}, "O3": {"Vzz_1e21_V_per_m2": 5.27, "asymmetry": 0.94, "isotope": "17O", "quadrupole_coupling_size_MHz": 3.26, "highest_NQR_line_MHz": 0.871}, "O4": {"Vzz_1e21_V_per_m2": -6.26, "asymmetry": 0.84, "isotope": "17O", "quadrupole_coupling_size_MHz": 3.87, "highest_NQR_line_MHz": 1.05}, "O5": {"Vzz_1e21_V_per_m2": 6.25, "asymmetry": 0.49, "isotope": "17O", "quadrupole_coupling_size_MHz": 3.87, "highest_NQR_line_MHz": 1.11}, "O6": {"Vzz_1e21_V_per_m2": 7.01, "asymmetry": 0.52, "isotope": "17O", "quadrupole_coupling_size_MHz": 4.34, "highest_NQR_line_MHz": 1.24}}}, "ground_state": {"method": "r²SCAN+U", "program": "our DFT code", "energy_above_hull_meV_per_atom": 67, "magnetic_order": "ferrimagnetic"}, "notes_on_the_results": {"notes": ["By Löwdin's projections in our DFT code, Ir's d orbitals hold 6.66 electrons, and dxy + dx²−y² − (dxz + dyz)/2 − dz² is −0.02, with z along the axis of Vzz. These counts move charge from anions to cations, so they compare only between sites with like neighbours, and to about 0.03 electron. A positive imbalance makes Vzz more positive, but uneven p orbitals, which aren't counted, often outweigh it.", "The gradient at Ir is less sure than the known error says.", "The gradient at Ni1 and Ni2 is less sure than the known error says. In our repeats of gradients over 0.3 × 10²¹ V/m² that passed our other checks, our DFT code's and VASP's sizes differed by over a quarter at 17 of 48 sites of Ni, against 4% of the sites of most other elements.", "Where the asymmetry is near 1, Vzz's sign and axis say little.", "The remaining notes are on the crystal's structure and ground state.", "The crystal's relaxation began in space group R3 with 10 atoms in the primitive cell, and didn't keep that symmetry.", "The electrons with a U may settle in several states, and this is the lowest that a search found in this cell.", "The crystal has moments on Ir, which has no U, and in our tests on such compounds so narrow a gap in r²SCAN+U was typically a seventh of HSE06's."]}, "run_times": {"this_property": ["Our DFT code, r²SCAN+U single point with electric field gradients (10 atoms, 384 k-points, spin-polarised): 2.4 min on 4 vCPUs (Intel Xeon).", "Our DFT code, r²SCAN+U single point (10 atoms, 384 k-points, spin-polarised): 73 s on 16 vCPUs (AMD EPYC).", "Together these used 29 vCPU-minutes."]}}